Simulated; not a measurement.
{"formula": "La3MgBi5", "space_group": "P6_3/mcm", "property": "surface energy and work function", "of": {"face": "(0 0 0 1)", "termination": "half a plane of MgBi2, with La3Bi3 at 1.63 Å beneath it as cut"}, "method": {"name": "r²SCAN+rVV10 on a slab", "program": "dft", "known_error": "In our r²SCAN tests, work functions were 0.2 eV too low on average and up to 0.7 (37 faces of 16 crystals), and five elements' mean surface energies within 21% of measurement; compounds' are untested."}, "notes": ["The surface stress is rough: in our test on one face of a metal, it went from 0.8 to 1.9 N/m with the mesh and the thickness.", "The cut leaves half of one plane on each side, and a face that ends in a whole plane can have very different values.", "The slab is bare and stoichiometric. A learned potential (PET-OMat) chose its cut and starting positions, from which r²SCAN+rVV10 relaxed it. A reconstruction may have been missed, and no other thickness was tried.", "The values leave out spin–orbit coupling."], "structure": {"cell": {"a": 9.807, "c": 6.537}, "sites": [["La", "6g", 0.38, 0, 0.25], ["Mg", "2b", 0, 0, 0], ["Bi", "4d", "1/3", "2/3", 0], ["Bi", "6g", 0.7349, 0, 0.25]], "relaxed_in": "r²SCAN+rVV10", "starting_structure": "a calculated one from the Materials Project", "slab": {"atoms": 72, "thickness_A": 13.1, "surface_cell": {"a": 9.81, "b": 16.99, "gamma": 90.0}}}, "values": {"surface_energy_J_per_m2": 0.71, "work_function_eV": 3.94, "tensile_surface_stress_averaged_over_directions_N_per_m": 0.4, "outer_atoms_move_out_from_slab_middle_A": {"Mg": -0.28, "Bi": -0.16}}, "ground_state": {"method": "r²SCAN+rVV10", "program": "dft", "energy_above_hull_meV_per_atom": 46, "magnetic_order": "none"}, "notes_on_the_results": {"notes": ["Relaxing forms new Bi–Bi bonds of 3.01 Å in place of severed ones.", "The cut breaks 14.4 La–Bi (3.46 to 3.47 Å), 3.6 La–La (4.03 Å), 3.6 Mg–Bi (3.07 Å), 2.4 Bi–Bi (3.27 Å) and 1.2 Mg–Mg (3.27 Å) bonds per nm², for the two new faces together."]}, "run_times": {"this_property": ["The learned potential PET-OMat, first guess at the structure, which DFT may not use (18 atoms): 8 s on 4 vCPUs (AMD EPYC).", "The learned potential PET-OMat, screening and relaxations of candidate slabs, 4 runs: from 82 s (at most 112 atoms, 1 face) to 3.8 min (at most 112 atoms, 11 faces) on 16 vCPUs, summing to 9.6 min.", "r²SCAN+rVV10 relaxation in a fixed cell, 5 runs (cell with vacuum): from 41 s (36 atoms, 24 k-points, 6 steps) to 9.2 min (72 atoms, 8 k-points, 10 steps) on 16 vCPUs, summing to 25 min.", "r²SCAN+rVV10 single point, 9 runs: from 49 s (18 atoms, 432 k-points) to 4.0 min (72 atoms, 18 k-points, cell with vacuum) on 16 vCPUs, summing to 24 min.", "r²SCAN+rVV10 single point (72 atoms, 15 k-points, cell with vacuum): 10 s on one H100 GPU.", "Together these used 16 vCPU-hours and 10 s of an H100.", "These runs were for 5 cuts of its faces together."]}}